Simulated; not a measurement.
{"formula": "Cu5Co19O32", "space_group": "Cm", "property": "magnetic ground state among collinear orders", "method": {"name": "r²SCAN+U (U = 2.3 eV on Co)", "program": "dft", "known_error": "On oxides and halides with a U in our tests, it told rightly whether a magnet has a net moment or is an antiferromagnet in 158 of 184, missed measured ordered moments by 0.3 μB on average, and gave an order to 10 of 11 that really have none. Its competing phases and elements may have used any of our builds. Put on one zero, their energies agreed within 0.13 meV per atom in nine of ten, but about one magnetic run in fifty ended in another state."}, "notes": ["The moments are spins alone, and a site's is that within a sphere whose radius is about 0.4 of its atom's shortest bond.", "A label such as Cu5 counts that element's sites, in the structure's order.", "r²SCAN binds monovalent Cu in oxides too weakly against divalent Cu and the metal, by about 0.1 eV for each Cu atom in our test against measurement. So it makes Cu₂O unstable against CuO and Cu, though the real one is stable.", "With a U, an order of the d orbitals can distort a crystal far more than it really does."], "caution": "Some of these results are doubtful; see the notes after them.", "structure": {"cell": {"a": 9.651, "b": 5.812, "c": 19.082, "beta": 103.06}, "sites": [["Cu", "2a", 0, 0, 0], ["Cu", "2a", 0.0611, 0, 0.1873], ["Cu", "2a", 0.3258, 0, 0.9399], ["Cu", "2a", 0.5075, 0, 0.5014], ["Cu", "2a", 0.5697, 0, 0.6877], ["Co", "2a", 0.0399, 0, 0.5952], ["Co", "2a", 0.1635, 0, 0.4697], ["Co", "2a", 0.262, 0, 0.7518], ["Co", "2a", 0.2852, 0, 0.3447], ["Co", "2a", 0.407, 0, 0.2197], ["Co", "2a", 0.5307, 0, 0.0935], ["Co", "2a", 0.6629, 0, 0.9699], ["Co", "2a", 0.7519, 0, 0.2503], ["Co", "2a", 0.7943, 0, 0.8463], ["Co", "2a", 0.8183, 0, 0.4392], ["Co", "2a", 0.9163, 0, 0.7207], ["Co", "4b", 0.0352, 0.2499, 0.3447], ["Co", "4b", 0.0442, 0.2495, 0.8453], ["Co", "4b", 0.2809, 0.2495, 0.0945], ["Co", "4b", 0.2898, 0.25, 0.5953], ["O", "2a", 0.0896, 0, 0.2917], ["O", "2a", 0.0921, 0, 0.7895], ["O", "2a", 0.2292, 0, 0.1485], ["O", "2a", 0.2314, 0, 0.6473], ["O", "2a", 0.3364, 0, 0.042], ["O", "2a", 0.3409, 0, 0.5411], ["O", "2a", 0.4809, 0, 0.3977], ["O", "2a", 0.4896, 0, 0.8983], ["O", "2a", 0.5822, 0, 0.2886], ["O", "2a", 0.5998, 0, 0.7928], ["O", "2a", 0.7218, 0, 0.1462], ["O", "2a", 0.7389, 0, 0.6496], ["O", "2a", 0.8361, 0, 0.0418], ["O", "2a", 0.8483, 0, 0.5433], ["O", "2a", 0.9882, 0, 0.4009], ["O", "2a", 0.9889, 0, 0.8981], ["O", "4b", 0.0969, 0.2873, 0.032], ["O", "4b", 0.1043, 0.2138, 0.5332], ["O", "4b", 0.219, 0.2161, 0.4052], ["O", "4b", 0.2289, 0.2874, 0.9077], ["O", "4b", 0.3515, 0.2162, 0.2842], ["O", "4b", 0.3608, 0.2846, 0.785], ["O", "4b", 0.4665, 0.2127, 0.1562], ["O", "4b", 0.4757, 0.2867, 0.6572]], "relaxed_in": "r²SCAN+U (U = 2.3 eV on Co)", "starting_structure": "a guess, made by putting other elements into another crystal's structure, and relaxing or resizing it with learned potentials"}, "values": {"magnetic_order": "antiferromagnetic", "kind_of_order_is_decided_in_this_method": true, "net_moment_μB_per_formula_unit": 0.0, "site_moments_μB": {"Cu5": [0.6, -0.6], "Cu4": [0.6, -0.6], "Cu3": [0.61, -0.61], "Cu2": [0.6, -0.6], "Cu1": [0.61, -0.61], "Co3": [2.45, -2.45], "Co10": [2.45, -2.45], "Co8": [2.45, -2.45], "Co15": [0.04, -0.04], "O7": [0.07, -0.07], "O5": [0.06, -0.06], "O1": [0.06, -0.06], "O16": [0.06, -0.06], "O14": [0.03, -0.03], "O10": [0.05, -0.05], "O23": [0.07, -0.07], "O3": [0.07, -0.07], "O20": [0.07, -0.07], "O8": [0.07, -0.07], "O24": [0.07, -0.07], "O12": [0.07, -0.07], "O19": [0.04, -0.04], "O15": [0.04, -0.04], "O21": [0.04, -0.04], "O9": [0.04, -0.04], "O22": [0.04, -0.04], "O2": [0.03, -0.03], "O18": [0.06, -0.06], "O6": [0.07, -0.07], "O17": [0.07, -0.07], "O13": [0.07, -0.07]}, "list_of_orders": [{"order": "the ground state's order (spins opposed in none of the Co10–Co8 pairs at 3.50 Å, all of the Co3–Co3 pairs at 5.64 Å and none of the Co3–Co8 pairs at 9.60 Å)", "energy_meV_per_magnetic_atom": -2.5}, {"order": "spins opposed in none of the Co10–Co8 pairs at 3.50 Å, all of the Co3–Co3 pairs at 5.64 Å and all of the Co3–Co8 pairs at 9.60 Å", "energy_meV_per_magnetic_atom": -2.4}, {"order": "spins opposed in none of the Co10–Co8 pairs at 3.50 Å, none of the Co3–Co3 pairs at 5.64 Å and all of the Co3–Co8 pairs at 9.60 Å", "energy_meV_per_magnetic_atom": -2.3}, {"order": "spins opposed in all of the Co10–Co8 pairs at 3.50 Å, half of the Co3–Co3 pairs at 5.64 Å and none of the Co3–Co8 pairs at 9.60 Å", "energy_meV_per_magnetic_atom": -1.8}, {"order": "parallel spins on Co3, Co10 and Co8 with Cu5, Cu4, Cu3, Cu2 and Cu1 opposed", "energy_meV_per_magnetic_atom": 0}]}, "ground_state": {"method": "r²SCAN+U", "program": "dft", "energy_above_hull_meV_per_atom": 19}, "notes_on_the_results": {"notes": ["By their coarse meshes of k-points, the list's energies can be several meV off.", "The crystal's relaxation began in space group R3m with 56 atoms in the primitive cell, and didn't keep that symmetry.", "The crystal lies 19 meV per atom above another structure of this formula, one built by analogy with a form of Zn₅Co₁₉O₃₂, in space group R3m, which is not calculated here and has a learned potentials' estimate. Such an estimate is often off by about 25 meV per atom. The estimate rests on a structure that a learned potential relaxed, and DFT didn't.", "Spins are opposed in all of the Cu1–Cu3 pairs at 3.42 Å and in none of the Co3–Cu5 pairs at 3.46 Å.", "This is the lowest state found from 75 collinear starts. The list's distances and energies, per magnetic atom, are from rougher runs with fewer k-points, on the structure relaxed from parallel spins. With the two compared states relaxed and with the full k-points, this state lies 4.4 meV per magnetic atom below the state whose large Co spins are parallel. The list leaves out further states, from −1.3 up. The atoms that count as magnetic here are all of the Cu and 16% of the Co.", "The electrons with a U may settle in several states, and this is the lowest that a search found in this cell. The orbitals with a U have less symmetry than the starting structure, and the atoms were free to follow. A run that starts from free atoms' orbitals, with high parallel spins, ends instead in a metal with moments of 3.0 μB. That lies 204 meV per atom above the lowest state that a search of the orbitals finds, with both on a starting guess that a learned potential had relaxed and DFT hadn't.", "The crystal has moments on Cu, which has no U, and in our tests on such compounds the gap in r²SCAN+U was typically a third of HSE06's."]}}